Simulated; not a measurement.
{"formula": "LaMoO4", "space_group": "P4/nbm", "property": "magnetic ordering temperature, exchange couplings and magnons", "method": {"name": "r²SCAN+U (U = 2.7 eV on Mo) fit to collinear orders' energies, with a classical Monte Carlo", "program": "The DFT code and UppASD 6.0.2", "known_error": "On oxides and fluorides with a U it was mostly too low, and came within a quarter of the measured ordering temperature for 7 of 9 in our first test but only 1 of 11 in a second, where it gave 0.1 to 2 times the measured one, and it was far too high for a ferromagnetic iodide."}, "notes": ["These values belong to the calculated collinear order, which may well not be the real one, and another order would have others.", "The couplings are from the energies of collinear orders, with the relaxed crystal held. 15 runs were made, in cells of up to 24 atoms. The k-meshes have 54 to 120 points.", "The magnons are from linear spin-wave theory without anisotropy.", "The Curie–Weiss temperature is much rougher than an ordering temperature, and can have the wrong sign where couplings compete.", "A coupling's neighbours are the number of such pairs that an atom of its first site has, on average.", "With the same couplings, quantum spins S would have mean-field and Curie–Weiss temperatures (S + 1)/S times as large as these classical ones.", "With a U the couplings and magnons may still be too strong. Classical spins order too low, which can hide that in the temperature.", "The remaining notes are on the crystal's structure and ground state.", "The gap in r²SCAN+U may be too narrow, but a U on Mo or W can also open a gap in a crystal that is really a metal.", "r²SCAN+U can choose the wrong magnetic order, or give one to a crystal that really has none.", "A U can give moments to a compound with one d electron that really has none, as it does the metal SrVO₃, and VO₂, whose ions really pair."], "caution": "The crystal's structure or ground state is in some doubt; see the notes after the results.", "structure": {"origin_choice": 2, "cell": {"a": 5.697, "c": 5.173}, "sites": [["La", "2a", 0.25, 0.25, 0], ["Mo", "2d", 0.75, 0.25, 0.5], ["O", "8m", 0.0773, 0.9227, 0.2626]], "relaxed_in": "r²SCAN+U (U = 2.7 eV on Mo)", "starting_structure": "a calculated one from the Alexandria database"}, "values": {"neel_temperature_K": 11, "mean_field_temperature_K": 19, "curie_weiss_temperature_K": -32, "model_keeps_the_order": true, "magnon_bandwidth_meV": 12, "fastest_magnon_speed_km_per_s": 5.3, "slowest_magnon_speed_km_per_s": 1.5, "mean_spins_with_what_they_induce_μB": {"Mo": 1.0}, "chief_couplings": [{"pair": "Mo–Mo", "distance_Å": 4.03, "neighbours": 4, "spins": "opposed", "J_meV": -1.2}, {"pair": "Mo–Mo", "distance_Å": 5.17, "neighbours": 2, "spins": "parallel", "J_meV": -0.59}, {"pair": "Mo–Mo", "distance_Å": 5.7, "neighbours": 4, "spins": "parallel", "J_meV": 0.03}, {"pair": "Mo–Mo", "distance_Å": 6.56, "neighbours": 4, "spins": "opposed", "J_meV": -0.46}, {"pair": "Mo–Mo", "distance_Å": 7.7, "neighbours": 8, "spins": "parallel", "J_meV": -0.06}, {"pair": "Mo–Mo", "distance_Å": 8.06, "neighbours": 4, "spins": "parallel", "J_meV": -0.01}]}, "ground_state": {"method": "r²SCAN+U", "program": "dft", "energy_above_hull_meV_per_atom": 38, "magnetic_order": "antiferromagnetic"}, "notes_on_the_results": {"notes": ["They are fitted to E = −Σ J e·e over pairs of unit vectors, so a positive J favours parallel spins. There are 6 couplings, out to 8.1 Å, which take in those of longer bonds. The fit has no separate term for one bond within that reach. The fit misses the energies by 0.00 meV per spin, where those energies span 6.6 meV per spin.", "All of one atom's couplings add up to: Mo +5.04 meV. In such a sum each counts as positive where it favours this order. In the model, parallel spins lie 6.6 meV per spin above this order, with the structure held.", "In the model this order is stable against every small turn, so no spiral, canting or other order lies lower.", "The remaining notes are on the crystal's structure and ground state.", "The crystal's relaxation began in space group Pnc2 with 12 atoms in the primitive cell, and ended within 0.03 Å of the higher symmetry of space group P4/nbm.", "Another structure of this formula, one from Alexandria in space group C2/c, lies 28 meV per atom below the crystal."]}, "run_times": {"this_property": ["r²SCAN+U single point, 2 runs (12 atoms, 120 k-points, spin-polarised): 26 to 32 s each on 4 vCPUs (AMD EPYC).", "r²SCAN+U single point, 13 runs (24 atoms, spin-polarised): from 15 s (75 k-points) to 32 s (54 k-points) on 16 vCPUs (AMD EPYC), summing to 4.5 min.", "UppASD, classical Heisenberg Monte Carlo temperature scan with the model's ground state and spin waves (2 spins and 26 couplings per cell, supercells of some thousands of spins): 23 s on 16 vCPUs (AMD EPYC).", "Together these used 83 vCPU-minutes."]}}